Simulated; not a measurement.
{"material": "P4/mbm Nb₃B₂(100) on Ccce AuSn₄(001)", "family": "joints between two conductors", "design": {"substrate": "AuSn4", "film": "Nb3B2", "fit": 1}, "method": "One abrupt interface between two stoichiometric slabs in vacuum, at 0 K, with the film strained to the substrate. Indices are on the axes of each space group's standard setting. Each crystal was relaxed beforehand in r²SCAN+rVV10 in VASP. The learned potential PET-MAD ranked its faces and endings, and with D3 chose the arrangement, and but for magnetic metals and some other magnets set the film's thinning and inner displacements and each slab's far face, which DFT holds as they are. r²SCAN+rVV10 in our DFT code (PAW, 480 eV, dipole correction) relaxed up to 6 Å on each side of the interface, and the same atoms of each slab alone, for up to three pairs of endings. The values are those of the pair with the highest work of separation less the cost of its two cuts, which is the potential's less what the bare slabs gain in DFT.", "check_against_measurements": {"summary": "The works were compared with published values for 30 pairs. The 6 pairs of solid elements, whose values rest on estimated surface energies, were 0.27 J/m² off (root mean square), but the 24 of a metal on a carbide, nitride or boride, mostly measured as liquid drops and then raised by 28% (the median by which the solid metals' calculated surface energies exceed their liquids' measured surface tensions), were 1.3 J/m² too high on average, and their differences hardly beat predicting none (1.15 against 1.26 J/m²). The work functions of 41 faces, nearly all of elements, were 0.31 eV off, and 0.11 eV too low on average. Works between other compounds, and the distance, are unchecked. About a fifth of the library was added after this comparison: most of its magnets, ordered alloys and semimetals, every crystal of over 24 atoms, and those with Pr, Nd or a noble gas.", "properties": {"work of separation": {"bar": "missed, with an error in a change of 1.18 J/m², against a bar of 0.45 and 1.44 for predicting no change", "least_change_taken_as_resolved": "1.45 J/m²"}, "contact potential": {"bar": "missed, with an error in a change of 0.41 eV, against a bar of 0.30 and 0.82 for predicting no change", "least_change_taken_as_resolved": "0.45 eV"}}}, "warnings": ["Nothing tests how far the two crystals would react in time, or whether this interface could be grown. Other faces, endings or oxygen contents can give very different values."], "caution": "Some of these results are doubtful; see the notes after them.", "substrate": {"formula": "AuSn4", "space_group": "Ccce", "lattice_lengths_A": [6.533, 11.803, 6.516], "face": "(001)", "cells_in_the_ending": 1, "outer_planes_before_relaxing": "Sn₂, Au at 1.1 Å, Sn₂ at 2.2 Å", "on_the_relaxed_bare_face": "each element's outermost atom lies at a depth of 0.0 Å for Sn and 1.2 Å for Au", "bare_work_function_eV": 4.32}, "film": {"formula": "Nb3B2", "space_group": "P4/mbm", "lattice_lengths_A": [6.195, 6.195, 3.289], "face": "(100)", "cells_in_the_ending": 1, "outer_planes_before_relaxing": "Nb, B at 0.5 Å, Nb at 1.1 Å, B at 1.8 Å", "on_the_relaxed_bare_face": "each element's outermost atom lies at a depth of 0.0 Å for Nb and 0.5 Å for B", "note": "The lattice lengths are the unstrained crystal's, and the bare levels the strained film's.", "bare_work_function_eV": 3.92}, "fit": "2 cells of Nb₃B₂(100) on 1 of AuSn₄(001), with [001] along [100], in 38.6 Å² and 60 atoms; the film is strained by −0.7% and −4.7% in the plane and +1.2% along its normal", "values": {"work_of_separation_J_per_m2": 2.83, "shortest_distance_across_A": 2.51, "contact_potential_eV": -0.4}, "standard_errors": {"work_of_separation_J_per_m2": 0.18, "contact_potential_eV": 0.24, "shortest_distance_across_A": 0.06}, "definitions": {"work_of_separation_J_per_m2": "The energy to part the interface into two relaxed slabs, with the film still strained.", "shortest_distance_across_A": "The shortest distance between an atom of the substrate and one of the film.", "contact_potential_eV": "The film's work function less the substrate's, on the bare faces that join.", "standard_errors": "Rough allowances for tied endings, a field in a slab, charge in r²SCAN's bands or a semimetal's gap on the k-mesh. They aren't statistical, and leave out the method's own error."}, "search": ["the learned potential PET-MAD, with D3's dispersion, relaxed 30 placings of 3 pairs of endings, and has a work of separation of 2.87 J/m² for this one", "AuSn₄ ends, before relaxing and in one cell of its face, in Sn₂, Au at 1.1 Å, Sn₂ at 2.2 Å", "Nb₃B₂ ends, before relaxing and in one cell of its face, in Nb, B at 0.5 Å, Nb at 1.1 Å, B at 1.8 Å"], "other_endings": ["in the same DFT with Nb₃B₂ ending in Nb, B at 0.7 Å, Nb at 1.1 Å, Nb at 2.0 Å, which ranks 0.04 J/m² behind: contact potential −0.87 eV and work of separation 3.18 J/m², with a bare work function of 3.44 eV for Nb₃B₂ and B–Sn nearest across (its joined cell's furthest atom, of Sn, moved 2.55 Å; less sure, for a rearranged joined cell)", "in the same DFT with Nb₃B₂ ending in B, Nb at 0.5 Å, Nb at 1.3 Å, B at 1.8 Å, which ranks 0.74 J/m² behind: contact potential +0.18 eV and work of separation 2.46 J/m², with a bare work function of 4.50 eV for Nb₃B₂ and B–Sn nearest across (its joined cell's furthest atom, of Sn, moved 1.74 Å; less sure, for a rearranged joined cell)", "another pair of endings ties with the first, in this ranking or in the potential's alone, so its values could have come first"], "bonding": "shortest distance across 2.51 Å (B–Sn, the film's atom first); contacts within 1.17 times their covalent radii and 0.7 Å of both atoms' shortest: B–Sn 10.4 per nm² at 2.51–2.55 Å, Nb–Au 7.8 per nm² at 2.85–3.15 Å, Nb–Sn 20.8 per nm² at 2.87–3.11 Å", "structure": {"cell_A": [[6.533, 0.0, 0.0], [3.266, 5.901, 0.0], [0.0, 0.0, 38.4]], "symbols": "Sn Sn Au Sn Sn Sn Sn Au Sn Sn Sn Sn Au Sn Sn Sn Sn Au Sn Sn Nb B Nb B Nb Nb B Nb B Nb Nb B Nb B Nb Nb B Nb B Nb Nb B Nb B Nb Nb B Nb B Nb Nb B Nb B Nb Nb B Nb B Nb", "substrate_atoms": 20, "positions_from_the_learned_potential_A": [[5.28, 1.39, 6.99], [4.53, 4.51, 7.0], [3.27, 0.01, 8.21], [1.02, 1.56, 8.9], [8.78, 4.35, 8.9], [4.44, 1.58, 10.17], [5.36, 4.33, 10.16], [6.53, 0.0, 11.19], [2.2, 1.55, 12.25], [7.6, 4.36, 12.25], [5.46, 1.55, 13.35], [4.33, 4.36, 13.35], [6.55, 5.87, 14.3], [1.15, 1.44, 15.41], [8.61, 4.22, 15.38], [4.4, 1.49, 16.55], [4.72, 5.36, 17.59], [7.97, 5.05, 17.92], [3.06, 2.97, 18.9], [6.3, 2.95, 18.85], [3.06, 3.29, 31.41], [7.96, 4.73, 30.89], [4.7, 1.2, 30.61], [4.7, 3.47, 29.71], [6.33, 5.23, 29.27], [3.06, 2.27, 28.43], [4.7, 0.59, 27.96], [4.7, 4.16, 27.31], [4.7, 1.85, 26.66], [3.06, 0.15, 26.21], [3.06, 3.11, 25.3], [7.96, 4.8, 24.85], [4.7, 1.22, 24.2], [4.7, 3.55, 23.53], [6.33, 5.23, 23.08], [3.06, 2.28, 22.22], [4.7, 0.54, 21.75], [4.7, 4.17, 20.99], [4.7, 1.82, 20.59], [3.06, 0.25, 20.02], [6.33, 3.29, 31.41], [4.7, 4.73, 30.89], [1.43, 1.2, 30.61], [7.96, 3.47, 29.71], [3.06, 5.23, 29.27], [6.33, 2.27, 28.43], [1.43, 0.59, 27.96], [7.96, 4.16, 27.31], [1.43, 1.85, 26.66], [6.33, 0.15, 26.21], [6.33, 3.11, 25.3], [4.7, 4.8, 24.85], [1.43, 1.22, 24.2], [7.96, 3.55, 23.54], [3.06, 5.23, 23.08], [6.33, 2.28, 22.22], [1.43, 0.53, 21.76], [7.96, 4.17, 20.97], [1.43, 1.81, 20.58], [6.34, 0.25, 20.03]], "relaxed_positions_A": [[5.28, 1.39, 6.99], [4.53, 4.51, 7.0], [3.27, 0.01, 8.21], [1.02, 1.56, 8.9], [8.78, 4.35, 8.9], [4.44, 1.58, 10.17], [5.36, 4.33, 10.16], [6.53, 0.0, 11.19], [2.2, 1.55, 12.25], [7.6, 4.36, 12.25], [5.46, 1.55, 13.35], [4.33, 4.36, 13.35], [6.54, 5.91, 14.32], [1.13, 1.47, 15.42], [8.61, 4.25, 15.35], [4.48, 1.45, 16.66], [4.7, 5.26, 17.53], [8.01, 4.98, 17.96], [3.06, 2.88, 18.98], [6.31, 2.88, 18.92], [3.05, 3.28, 31.44], [7.95, 4.73, 30.92], [4.69, 1.2, 30.64], [4.69, 3.46, 29.74], [6.32, 5.23, 29.3], [3.05, 2.27, 28.46], [4.69, 0.59, 27.99], [4.69, 4.16, 27.34], [4.69, 1.85, 26.69], [3.05, 0.15, 26.24], [3.05, 3.11, 25.33], [7.95, 4.8, 24.86], [4.69, 1.22, 24.22], [4.69, 3.55, 23.54], [6.32, 5.22, 23.1], [3.05, 2.28, 22.21], [4.68, 0.54, 21.78], [4.69, 4.17, 21.02], [4.69, 1.78, 20.55], [3.05, 0.19, 20.02], [6.32, 3.28, 31.44], [4.69, 4.73, 30.92], [1.42, 1.2, 30.64], [7.95, 3.46, 29.74], [3.05, 5.23, 29.3], [6.32, 2.27, 28.46], [1.42, 0.59, 27.99], [7.95, 4.16, 27.34], [1.42, 1.85, 26.69], [6.32, 0.15, 26.24], [6.32, 3.11, 25.33], [4.69, 4.8, 24.86], [1.42, 1.22, 24.22], [7.95, 3.55, 23.54], [3.05, 5.22, 23.1], [6.32, 2.29, 22.21], [1.42, 0.54, 21.78], [7.95, 4.17, 21.01], [1.42, 1.79, 20.54], [6.32, 0.21, 20.04]], "largest_force_eV_per_A": 0.026}, "notes_on_the_results": {"warnings": ["The joined cell has rearranged, moving an atom of Au in AuSn₄ by 2.0 Å, and another search could end elsewhere."]}, "run_times": ["structure search with the learned potential PET-MAD and D3 (60 atoms): 186 s on 16 vCPUs (AMD EPYC).", "r²SCAN+rVV10 relaxation of a slab in our DFT code, 7 runs (20 to 60 atoms): 33 to 180 s each on 16 vCPUs (AMD EPYC, Intel Xeon).", "r²SCAN+rVV10 single point of a slab in our DFT code, 7 runs (20 to 60 atoms): 32 to 127 s each on 16 vCPUs (AMD EPYC, Intel Xeon)."]}